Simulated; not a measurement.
{"formula": "Ca2FeWO6", "space_group": "P1", "property": "refractive index and optical absorption", "method": {"name": "r²SCAN+U by independent particles, moved to HSE06's gap, without excitons, local fields, phonons or spin–orbit coupling", "program": "dft", "known_error": "We have no test on magnets, and in our tests on 54 other crystals with direct gaps over 1.2 eV, it missed the refractive index measured below the gap by 3% on average."}, "notes": ["In a magnet one shift for all transitions is crude, and those within an ion's own shell, which colour many such crystals, are missing. If p, d or f levels of W form a band edge, spin–orbit coupling mixes them, which can brighten a weak or forbidden transition, though not one that parity forbids.", "The onsets share the error of HSE06's gap. In our tests on 44 magnetic insulators of 3d metals, HSE06 missed the measured gap, mostly an edge of absorption, by 0.7 eV on average, and was usually too wide.", "The remaining notes are on the crystal's structure and ground state.", "In our tests on oxides, the gap in r²SCAN with a U missed measured ones by 0.5 eV on average, and was about as often too wide as too narrow.", "r²SCAN+U can choose the wrong magnetic order, or give one to a crystal that really has none."], "caution": "Some of these results are doubtful; see the notes after them.", "values": {"refractive_index_at_long_wavelengths": 2.2, "electronic_permittivity": 4.85, "refractive_index_at_589_nm": 2.39, "refractive_index_at_589_nm_by_polarisation": {"at 43° from b": 2.29, "at 43° from a": 2.39, "nearly perpendicular to the ac plane": 2.49}, "birefringence_at_long_wavelengths": 0.073, "birefringence_at_589_nm": 0.199, "abbe_number": null, "onset_of_direct_absorption_at_1_per_μm_eV": 2.32, "onset_above_band_gap_eV": 0.17, "onset_of_direct_absorption_at_10_per_μm_eV": 2.5, "direct_absorption_at_589_nm_per_μm": 0, "efficiency_of_an_ideal_solar_cell_0.5_μm_thick_by_direct_absorption_percent": 13.1}, "structure": {"cell": {"a": 5.545, "b": 5.54, "c": 5.486, "alpha": 119.4, "beta": 90.95, "gamma": 119.57}, "sites": [["Ca", "1a", 0, 0, 0], ["Ca", "1a", 0.4967, 0.996, 0.4947], ["Fe", "1a", 0.2614, 0.5264, 0.7893], ["W", "1a", 0.7668, 0.5347, 0.3007], ["O", "1a", 0.0125, 0.4599, 0.082], ["O", "1a", 0.0935, 0.0095, 0.5587], ["O", "1a", 0.4507, 0.0692, 0.0771], ["O", "1a", 0.5509, 0.6442, 0.5622], ["O", "1a", 0.6124, 0.6284, 0.073], ["O", "1a", 0.9187, 0.4689, 0.5714]], "relaxed_in": "r²SCAN+U (U = 2.5 eV on Fe and 3 eV on W)", "starting_structure": "a calculated one from the Materials Project"}, "ground_state": {"method": "r²SCAN+U", "program": "dft", "energy_above_hull_meV_per_atom": 26, "magnetic_order": "antiferromagnetic"}, "notes_on_the_results": {"notes": ["Every transition is moved up by 0.40 eV, which makes the least direct gap 2.16 eV, as in HSE06. That is also its band gap.", "The transition across r²SCAN+U's least direct gap is forbidden or nearly so: its Kane energy 2|p|²/m is under 0.01 eV. No transition at that point up to 3.0 eV higher has a mean Kane energy of 1 eV.", "The polarisations' onsets lie close together: their spread, from where one reaches 1 per μm to where all do, is 0.07 eV.", "Up to 9 eV, the mean ε₂, smoothed by 0.1 eV, has peaks of 2.1 at 2.6 eV, 2.5 at 3.9 eV, 6.3 at 5.5 eV and 3.0 at 7.1 eV.", "The mean index rises by 0.1675 from 656 to 486 nm, for an Abbe number of 8.3, which doesn't count, since the crystal absorbs at or near those wavelengths.", "Sunlight (AM1.5G) offers 11.4 mA/cm² above the band gap of 2.16 eV, of which a film 500 nm thick on a mirror, with no reflection at its front, absorbs 7.7. With only the radiative loss of a perfect absorber with that gap, a film's efficiency would be 13.1%.", "Spin–orbit coupling, which is left out, narrows the band gap by an estimated 0.09 eV, and may move the onsets by as much. The absorption at 589 nm could then be much stronger.", "The remaining notes are on the crystal's structure and ground state.", "The crystal lies 26 meV per atom above another structure of this formula, one from the Materials Project in space group P2_1/c.", "The lowest calculated mixture of competing phases rests on the fitted energy of Fe, with which that metal's compounds are usually off by 0.1 eV for each of its atoms, and seldom by over 0.3. Alloys and other metal-rich compounds of Fe are left out in r²SCAN+U, and one of them might lower the mixture."]}, "run_times": {"this_property": ["HSE06 single point with band energies, 2 runs (20 atoms, 32 k-points, bands at 3 k-points, spin-polarised): 89 s to 2.4 min each on 16 vCPUs.", "PBEsol+U single point, 2 runs (20 atoms, 12 k-points, spin-polarised): 18 to 32 s each on 4 vCPUs (Intel Xeon).", "PBEsol+U search for the lowest filling of the orbitals (20 atoms, 12 k-points, spin-polarised, light settings): 1.7 min on 4 vCPUs (Intel Xeon).", "r²SCAN+U single point with independent-particle optics (20 atoms, 196 k-points, 181 bands, k·p interpolation between the k-points, spin-polarised): 4.4 min on 16 vCPUs (Intel Xeon).", "r²SCAN+U single point with independent-particle optics (20 atoms, 196 k-points, 1 k-point for the optics, 68 empty bands, spin-polarised): 6.1 min on 16 vCPUs (Intel Xeon).", "Together these used 4.0 vCPU-hours."]}}